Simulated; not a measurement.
{"formula": "TlFe(PO4)2", "space_group": "C2/m", "property": "magnetocrystalline anisotropy and orbital moments", "method": {"name": "r²SCAN with spin–orbit coupling, in the projected form, by second variation", "program": "dft", "known_error": "On insulators with first-row d³ or high-spin d⁵ ions in our tests, it missed the measured anisotropy by up to 0.35 meV per magnetic atom. On eight of those in the DFT code, second variation missed by up to 0.13 meV, which was half of that crystal's measured value, and gave the wrong sign for one with a tiny anisotropy. r²SCAN has no unique form for spins that can tilt. On 60 random magnets with small cells, in the DFT code but with older PAW data and coarser k-meshes, the spin–orbit part in its multicollinear form, which we trust less, differed from the projected form's by a median of 21%, and had the other sign for 6. In the projected form, second variation came within 10% of self-consistent runs for 56 of the 58 of those that had both."}, "notes": ["These values belong to the calculated collinear order, which may well not be the real one, and another order would have others.", "In the calculated order, spins are opposed in half of the Fe–Fe pairs at 4.80 Å and in all at 5.32 Å. The real crystal's pattern can be another.", "With so heavy an element, second variation can be a third off a self-consistent result.", "The anisotropy is for 0 K, and includes the dipolar energy. We haven't tested the orbital moments against measurements.", "An element's sites are numbered as they come in the structure.", "The remaining notes are on the crystal's structure and ground state.", "In our tests on oxides, the gap in r²SCAN with a U missed measured ones by 0.5 eV on average, and was about as often too wide as too narrow.", "r²SCAN+U can choose the wrong magnetic order, or give one to a crystal that really has none."], "caution": "Some of these results are doubtful; see the notes after them.", "values": {"anisotropy_constant_MJ_per_m3": 0.16, "anisotropy_energy_meV_per_magnetic_atom": 0.14, "easy_axis": "[−0.10 0 1]", "hard_axis": "[1 0.66 0.16]", "direction_is_clear_of_the_known_error": false, "orbital_moments_μB": {"spins along [−0.10 0 1]": {"Fe": 0.016}, "spins along [−0.29 1 −0.05]": {"Fe": 0.013}}}, "structure": {"cell": {"a": 7.991, "b": 5.318, "c": 6.783, "beta": 91.23}, "sites": [["Tl", "2a", 0, 0, 0], ["Fe", "2c", 0, 0, 0.5], ["P", "4i", 0.3496, 0, 0.2661], ["O", "4i", 0.2333, 0, 0.4384], ["O", "4i", 0.263, 0, 0.0617], ["O", "8j", 0.0373, 0.2612, 0.7234]], "relaxed_in": "r²SCAN+U (U = 2.5 eV on Fe)", "starting_structure": "a calculated one, made by putting other elements into a structure from the Materials Project or the Crystallography Open Database and relaxing it with the learned potential PET-OMat"}, "ground_state": {"method": "r²SCAN+U", "program": "dft", "energy_above_hull_meV_per_atom": 0, "magnetic_order": "antiferromagnetic"}, "notes_on_the_results": {"notes": ["Spin–orbit coupling is added to the collinear state by second variation. In r²SCAN the spin moments within atomic spheres are Fe ±3.92, O1 ±0.10, O3 ±0.06 μB. This calculation leaves out the U, so its moments and gap differ from the ground state's. Without spin–orbit coupling, and on a rough k-mesh, the gap is about 1.7 eV.", "The easiest direction comes out as [−0.10 0 1]. Spins along [−0.29 1 −0.05] cost 0.140 meV per magnetic atom more, and along [1 0.66 0.16], the hardest, 0.228. The barrier between the first two is K = 0.156 MJ/m³. In our tests on insulators semilocal functionals have missed by as much as this K, so which direction is easiest is in some doubt. The order has less symmetry than the crystal, and this is for the domain whose spins are reversed by the shortest step along [110] and kept by that along [1 −1 0].", "In meV per magnetic atom, the energy along [−0.29 1 −0.05] less that along [−0.10 0 1] is made of +0.134 from spin–orbit coupling in second variation and +0.006 from the dipolar fields between the atoms (without a sample's shape). Half the change in each element's spin–orbit energy is Tl +0.026, Fe +0.096, P +0.004, O +0.007. That splits what two elements cause together equally between them, and would add up to the first part if second order were exact.", "Orbital moments are means over a site's atoms, projected on orthogonalised (Löwdin) atomic orbitals, in second variation, and positive where parallel to the atom's spin.", "The dipolar part is summed over the spin density of the run without spin–orbit coupling. It leaves out each atom's field on itself, taking an atom to be all the points that lie nearest to it. With touching spheres as the atoms, it would be +0.003 meV per magnetic atom, in place of +0.006.", "In its projected form, r²SCAN sees the spin density only along the direction that is being tested, so a tilt of the spins away from that direction has no exchange field.", "The finest k-mesh has 288 points, with a smearing of 0.05 eV. The directions are compared by their free energies at that smearing. The PAW data and the cutoff, of 594 eV, are the defaults of the DFT code."]}, "run_times": {"this_property": ["r²SCAN single point (24 atoms, 36 k-points, spin-polarised): 31 s on 4 vCPUs (Intel Xeon).", "NumPy and SciPy, dipolar sum over the spin density: 16 s on 4 vCPUs (Intel Xeon).", "r²SCAN single point with force-theorem magnetic anisotropy, continued from the converged state, 2 runs (24 atoms, 36 k-points, spin-polarised): 96 s and 5.0 min (288-point k-mesh for the non-self-consistent bands) on 4 vCPUs (Intel Xeon).", "Together these used 29 vCPU-minutes."]}}